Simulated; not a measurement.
{"material": "amorphous SiO₂/largely crystalline HfO₂ with an oxide layer of 50% Hg and 50% Sn", "family": "dipole layers between amorphous silica and largely crystalline hafnia", "design": {"dopant": "Hg", "codopant": "Sn", "share": 50}, "added_cations_1e14_per_cm2": {"Hg": 3.63, "Sn": 3.63}, "method": "Learned potentials made this structure. NEP89 quenched the two films, and PET-MAD relaxed them, and then, with every mass set to 25 u, melted the middle of the stack at 5000 K, held it at 3200 K for 4.5 ps, cooled it to 1400 K in 9 ps and then to 100 K, and relaxed it. r²SCAN at 500 eV (PAW, Γ point, dipole correction) then relaxed it for up to 12 steps, towards 0.12 eV/Å. Atoms tagged 0 stayed where the potentials put them, and those tagged 2 moved as one body. The undoped stacks' and crystalline oxides' values were calculated beforehand in the DFT code, with the same PAW files. A threshold shift is the vacuum step of a blank, which is the same stack with a layer of HfO₂, less this stack's.", "check_against_measurements": "This method missed its check: for six elements, differences between mean shifts were 0.32 V off, where 0.25 was allowed and predicting no change gives 0.44. That supports a large change's direction, and not its size. The other quantities are unchecked. No measured shift was compared for Hg. No measured shift was compared for Sn.", "limits": "There is no silicon channel, gate metal or fixed charge, and the layer was put at the interface by hand. The potentials have no explicit long-range electrostatics. PET-MAD's energies favour large dipoles more than r²SCAN's do, so it probably exaggerates differences between layers. The slab's free faces can set its gap. The melt's height is fixed by an assumed volume for each oxide, which the added thickness mostly repeats.", "note": "This is one small glass. Its step scatters from glass to glass by 0.6 to 1.2 V, depending on the layer, so only the mean of many is a prediction. A state's shares are as the DFT code divides it among the atoms, and another division would give other shares.", "zero_of_the_shifts": "The blank only adds HfO₂ to HfO₂, which should shift nothing, yet its vacuum step lies 0.26 ± 0.05 V from that of the stack with no layer, for an unknown cause. So the zero of these shifts is unsure by about that much, and those from the blank were mostly more negative than the measured ones.", "threshold_shift_of_all_cells_V": {"mean": -0.387, "standard_error": 0.074, "cells": 104, "mean_from_the_stack_with_no_layer": -0.126}, "left_out_of_the_mean_because": "the gap was under 0.2 eV", "r2SCAN": {"vacuum_step_hafnia_less_silica_eV": 1.335, "slab_gap_eV": 0.031, "highest_filled_state_shares": {"O": 0.95, "Si": 0.0, "Hf": 0.05, "Hg": 0.0, "Sn": 0.0}, "lowest_empty_state_shares": {"O": 0.43, "Si": 0.04, "Hf": 0.0, "Hg": 0.53, "Sn": 0.0}, "threshold_shift_V": -2.674, "largest_force_left_eV_per_angstrom": 0.109, "dopants": {"Hg": {"effective_coordination_number": 2.43, "oxygen_bond_angstrom": 2.092, "share_of_its_oxygens_on_Si": 0.89, "share_of_its_oxygens_on_Hf": 0.22}, "Sn": {"effective_coordination_number": 5.05, "oxygen_bond_angstrom": 2.049, "share_of_its_oxygens_on_Si": 0.47, "share_of_its_oxygens_on_Hf": 0.63}}, "Si_O_Si_bridges": 39, "oxygens_on_one_Si": 17, "O_O_bonds": 0}, "structure_from_the_learned_potentials": {"cell_angstrom": [10.5, 10.5, 30.0], "elements": "O Si O O O O Si O O O Si O O O Si O O Si O Si O Si O O O Si O Si Si O Si Si O O O O Si O O O O O Si O O O O O Si Si Si Si O O O O O O O O Si O O Si Si Si O O Si O Si O Hf O O O Hf Hf Hf O O O Hf Hf O O O Hf Hf O O Hf O O O O Hf O O Hf Hf Hf O O O O O O Hf O Hf O O O O O Hf O Hf Hf O Hf O Hf O O O O O O Hf O Hf O O O O O Hf Hf O O O O O O Hg O Hg O O O Hg O O O O O Sn Sn O Hg Sn Sn", "tags": "10101111011001011011101010001011110111000010000100101010010000010110110022222221112212211212111112211222112221112121212121212121221122121211121111111111111111111111", "positions_angstrom": [[5.406, 9.739, 12.814], [9.276, 6.598, 9.1], [7.71, 8.587, 13.179], [2.996, 5.014, 5.383], [7.44, 0.161, 11.458], [1.155, 10.355, 10.424], [8.692, 5.239, 11.681], [0.035, 8.697, 15.11], [1.563, 6.036, 7.114], [8.806, 6.466, 10.638], [9.508, 4.336, 14.32], [9.256, 2.443, 7.668], [2.486, 1.594, 9.108], [10.171, 0.092, 12.668], [8.118, 1.306, 7.557], [9.56, 5.418, 13.004], [4.752, 3.898, 12.464], [5.619, 5.34, 8.654], [3.488, 0.476, 11.475], [2.704, 0.302, 10.074], [4.49, 0.228, 16.078], [3.418, 9.474, 7.638], [0.843, 1.682, 18.048], [8.483, 7.932, 8.582], [1.86, 10.204, 16.229], [4.455, 5.193, 6.086], [5.246, 6.572, 5.724], [1.819, 4.564, 6.451], [3.82, 9.818, 12.596], [4.248, 5.209, 7.744], [0.256, 9.979, 16.126], [10.471, 3.012, 10.352], [8.281, 3.293, 14.125], [9.363, 4.021, 10.848], [0.328, 7.123, 9.047], [7.152, 5.042, 12.092], [0.231, 0.772, 11.393], [4.162, 4.749, 16.018], [0.644, 3.569, 8.955], [4.739, 2.2, 7.8], [10.146, 8.079, 6.673], [4.772, 8.794, 7.062], [3.052, 0.431, 15.435], [6.522, 4.073, 8.135], [7.016, 1.912, 6.523], [3.622, 9.763, 9.24], [6.17, 6.789, 8.182], [7.25, 0.651, 14.066], [5.922, 2.996, 7.044], [5.887, 7.631, 6.809], [6.984, 10.066, 12.946], [8.675, 8.676, 7.156], [10.042, 0.795, 15.516], [8.685, 10.321, 7.205], [0.961, 2.285, 11.397], [0.257, 4.085, 6.348], [2.465, 3.141, 6.972], [3.08, 10.307, 13.939], [2.119, 8.528, 7.491], [7.323, 1.287, 8.972], [10.026, 3.853, 7.801], [3.101, 0.407, 6.904], [5.366, 3.873, 5.784], [5.968, 4.098, 11.471], [0.922, 7.451, 7.553], [7.64, 1.452, 10.54], [6.78, 2.724, 11.032], [9.201, 5.213, 8.202], [5.643, 4.377, 16.487], [5.424, 5.022, 10.217], [3.167, 1.871, 7.652], [7.318, 8.254, 6.319], [9.791, 2.511, 23.087], [8.436, 9.515, 24.548], [3.185, 6.011, 24.557], [8.436, 6.01, 24.549], [9.804, 6.01, 23.08], [7.134, 4.258, 24.186], [9.804, 9.512, 23.078], [1.628, 6.993, 20.464], [7.238, 0.343, 16.892], [10.253, 9.563, 17.612], [1.889, 7.76, 24.187], [7.141, 7.761, 24.178], [8.497, 7.663, 16.687], [8.377, 0.775, 22.597], [5.986, 2.513, 24.615], [1.91, 3.098, 19.091], [0.151, 6.276, 19.516], [3.128, 4.253, 22.606], [1.834, 6.441, 15.39], [1.881, 0.763, 24.194], [6.933, 5.582, 20.409], [4.46, 9.437, 21.003], [9.34, 6.04, 21.071], [3.198, 8.375, 12.198], [7.726, 7.47, 20.632], [0.733, 2.511, 24.617], [5.656, 4.258, 22.802], [8.191, 9.361, 18.279], [5.192, 4.384, 20.129], [4.551, 6.011, 23.085], [0.408, 4.258, 22.804], [5.996, 6.016, 24.607], [0.941, 6.653, 17.704], [3.448, 4.484, 18.934], [3.14, 7.763, 22.603], [5.655, 0.765, 22.802], [4.539, 2.512, 23.094], [3.618, 7.159, 18.34], [3.72, 0.726, 20.321], [9.195, 7.775, 19.271], [5.997, 9.51, 24.608], [9.121, 2.942, 16.645], [5.666, 7.763, 22.791], [7.476, 9.452, 20.361], [7.134, 0.764, 24.186], [9.343, 2.369, 20.98], [4.551, 9.513, 23.086], [2.838, 5.697, 17.299], [3.177, 2.514, 24.575], [3.366, 7.804, 20.235], [8.378, 4.252, 22.598], [7.713, 1.039, 20.551], [0.744, 6.014, 24.611], [6.723, 7.766, 18.654], [3.185, 9.514, 24.559], [4.432, 2.624, 20.958], [0.407, 0.765, 22.803], [3.126, 0.775, 22.608], [8.618, 4.151, 20.4], [3.668, 1.725, 18.444], [1.883, 4.258, 24.193], [8.428, 2.513, 24.566], [4.449, 6.095, 20.942], [0.418, 7.762, 22.794], [1.792, 1.566, 20.408], [8.391, 7.763, 22.593], [0.568, 0.12, 19.557], [0.526, 2.632, 16.278], [0.42, 3.609, 14.465], [0.743, 9.508, 24.61], [0.439, 4.282, 19.806], [9.302, 5.49, 15.465], [8.89, 0.613, 19.044], [6.651, 5.582, 15.874], [10.127, 8.367, 12.707], [2.571, 2.003, 15.261], [2.492, 7.367, 13.774], [6.966, 2.998, 20.153], [8.894, 5.118, 18.54], [6.055, 2.794, 16.25], [7.17, 7.103, 14.497], [1.558, 4.055, 17.226], [5.946, 4.737, 18.065], [5.844, 0.67, 19.395], [10.143, 9.736, 21.009], [2.367, 9.668, 19.582], [7.479, 6.184, 17.729], [10.406, 6.972, 16.087], [9.424, 1.572, 10.444], [3.661, 3.012, 13.878], [5.418, 1.18, 17.539], [8.042, 1.736, 15.515]]}, "structure_after_r2SCAN": {"cell_angstrom": [10.5, 10.5, 30.0], "elements": "O Si O O O O Si O O O Si O O O Si O O Si O Si O Si O O O Si O Si Si O Si Si O O O O Si O O O O O Si O O O O O Si Si Si Si O O O O O O O O Si O O Si Si Si O O Si O Si O Hf O O O Hf Hf Hf O O O Hf Hf O O O Hf Hf O O Hf O O O O Hf O O Hf Hf Hf O O O O O O Hf O Hf O O O O O Hf O Hf Hf O Hf O Hf O O O O O O Hf O Hf O O O O O Hf Hf O O O O O O Hg O Hg O O O Hg O O O O O Sn Sn O Hg Sn Sn", "tags": "10101111011001011011101010001011110111000010000100101010010000010110110022222221112212211212111112211222112221112121212121212121221122121211121111111111111111111111", "positions_angstrom": [[5.583, 10.436, 13.123], [9.276, 6.598, 9.1], [7.805, 9.131, 13.522], [2.996, 5.014, 5.383], [7.556, 0.4, 11.566], [1.277, 10.378, 10.537], [8.808, 5.392, 11.765], [0.223, 9.294, 15.355], [1.563, 6.036, 7.114], [8.764, 6.501, 10.598], [9.818, 5.036, 14.436], [9.256, 2.443, 7.668], [2.486, 1.594, 9.108], [10.192, 0.161, 12.679], [8.118, 1.306, 7.557], [9.743, 5.923, 12.954], [4.882, 3.987, 12.45], [5.619, 5.34, 8.654], [3.671, 0.727, 11.422], [2.802, 0.353, 10.12], [4.758, 0.923, 16.242], [3.418, 9.474, 7.638], [1.166, 2.438, 18.238], [8.483, 7.932, 8.582], [2.139, 10.769, 16.34], [4.455, 5.193, 6.086], [5.246, 6.572, 5.724], [1.819, 4.564, 6.451], [4.017, 10.412, 12.809], [4.248, 5.209, 7.744], [0.514, 10.639, 16.276], [10.545, 3.089, 10.414], [8.628, 3.948, 14.265], [9.574, 4.152, 11.044], [0.328, 7.123, 9.047], [7.28, 5.137, 12.159], [0.313, 0.826, 11.427], [4.468, 5.566, 16.281], [0.644, 3.569, 8.955], [4.739, 2.2, 7.8], [10.146, 8.079, 6.673], [4.772, 8.794, 7.062], [3.304, 1.104, 15.621], [6.522, 4.073, 8.135], [7.016, 1.912, 6.523], [3.622, 9.763, 9.24], [6.17, 6.789, 8.182], [7.632, 1.326, 14.105], [5.922, 2.996, 7.044], [5.887, 7.631, 6.809], [7.186, 10.621, 13.175], [8.675, 8.676, 7.156], [10.376, 1.486, 15.635], [8.685, 10.321, 7.205], [1.04, 2.324, 11.429], [0.257, 4.085, 6.348], [2.465, 3.141, 6.972], [3.286, 11.173, 14.033], [2.119, 8.528, 7.491], [7.323, 1.287, 8.972], [10.026, 3.853, 7.801], [3.101, 0.407, 6.904], [5.366, 3.873, 5.784], [6.104, 4.242, 11.493], [0.922, 7.451, 7.553], [7.715, 1.583, 10.522], [6.923, 2.913, 10.943], [9.201, 5.213, 8.202], [5.918, 5.102, 16.783], [5.515, 5.132, 10.233], [3.167, 1.871, 7.652], [7.318, 8.254, 6.319], [10.203, 3.351, 23.335], [8.848, 10.354, 24.796], [3.598, 6.85, 24.806], [8.848, 6.85, 24.797], [10.216, 6.849, 23.329], [7.547, 5.098, 24.435], [10.216, 10.352, 23.327], [2.038, 7.778, 20.723], [7.549, 1.086, 17.012], [10.517, 10.309, 17.778], [2.301, 8.6, 24.436], [7.553, 8.601, 24.427], [8.729, 8.324, 17.039], [8.79, 1.614, 22.845], [6.398, 3.352, 24.864], [2.19, 3.903, 19.326], [0.502, 7.146, 19.836], [3.54, 5.093, 22.854], [2.015, 7.063, 15.736], [2.294, 1.602, 24.443], [7.319, 6.454, 20.449], [4.846, 10.267, 21.228], [9.664, 6.869, 21.326], [3.446, 8.919, 12.587], [8.051, 8.354, 20.955], [1.146, 3.351, 24.865], [6.069, 5.098, 23.051], [8.465, 10.164, 18.534], [5.511, 5.157, 20.412], [4.964, 6.851, 23.333], [0.82, 5.098, 23.052], [6.408, 6.856, 24.855], [1.282, 7.5, 18.014], [3.718, 5.263, 19.23], [3.552, 8.603, 22.851], [6.068, 1.605, 23.051], [4.952, 3.352, 23.342], [4.004, 7.936, 18.579], [4.086, 1.53, 20.545], [9.497, 8.62, 19.564], [6.409, 10.349, 24.857], [9.425, 3.675, 16.752], [6.079, 8.602, 23.039], [7.826, 10.305, 20.68], [7.547, 1.603, 24.434], [9.753, 3.18, 21.191], [4.963, 10.352, 23.335], [3.157, 6.485, 17.605], [3.59, 3.354, 24.824], [3.765, 8.62, 20.486], [8.791, 5.092, 22.847], [8.107, 1.88, 20.808], [1.157, 6.854, 24.86], [6.975, 8.665, 18.954], [3.597, 10.354, 24.807], [4.804, 3.402, 21.19], [0.82, 1.605, 23.052], [3.539, 1.614, 22.856], [9.032, 4.96, 20.647], [4.014, 2.491, 18.642], [2.295, 5.098, 24.442], [8.84, 3.352, 24.814], [4.874, 6.924, 21.18], [0.83, 8.601, 23.042], [2.139, 2.347, 20.606], [8.803, 8.603, 22.842], [0.941, 0.903, 19.748], [0.854, 3.405, 16.496], [0.757, 4.384, 14.644], [1.156, 10.348, 24.858], [0.769, 5.126, 20.059], [9.586, 6.387, 15.334], [9.228, 1.391, 19.261], [7.007, 6.263, 16.293], [10.102, 8.526, 13.178], [2.803, 2.686, 15.58], [2.725, 7.958, 14.162], [7.349, 3.837, 20.462], [9.285, 5.93, 18.725], [6.297, 3.537, 16.446], [7.345, 7.777, 14.966], [1.818, 4.846, 17.462], [6.191, 5.388, 18.376], [6.259, 1.468, 19.529], [10.53, 10.574, 21.239], [2.733, 10.448, 19.799], [7.666, 6.93, 18.261], [10.58, 7.625, 16.493], [9.5, 1.678, 10.42], [3.869, 3.559, 14.097], [5.717, 1.93, 17.692], [8.397, 2.393, 15.638]]}, "run_times": ["melt and quench of 2 cells with the learned potential PET-MAD, 64 runs (164 atoms): 2,399 to 5,592 s each on 4 vCPUs (AMD EPYC, Intel Xeon).", "r²SCAN relaxation, 123 runs (164 atoms): 128 to 1,615 s each on 16 vCPUs (AMD EPYC, Intel Xeon).", "HSE06 single point, 4 runs (164 atoms): 412 to 1,012 s each on 16 vCPUs (AMD EPYC, Intel Xeon)."]}